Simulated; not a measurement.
{"material": "amorphous SiO₂/largely crystalline HfO₂ with an oxide layer of 50% Ga and 50% In", "family": "dipole layers between amorphous silica and largely crystalline hafnia", "design": {"dopant": "Ga", "codopant": "In", "share": 50}, "added_cations_1e14_per_cm2": {"Ga": 3.63, "In": 3.63}, "method": "Learned potentials made this structure. NEP89 quenched the two films, and PET-MAD relaxed them, and then, with every mass set to 25 u, melted the middle of the stack at 5000 K, held it at 3200 K for 4.5 ps, cooled it to 1400 K in 9 ps and then to 100 K, and relaxed it. r²SCAN at 500 eV (PAW, Γ point, dipole correction) then relaxed it for up to 12 steps, towards 0.12 eV/Å. Atoms tagged 0 stayed where the potentials put them, and those tagged 2 moved as one body. The undoped stacks' and crystalline oxides' values were calculated beforehand in the DFT code, with the same PAW files. A threshold shift is the vacuum step of a blank, which is the same stack with a layer of HfO₂, less this stack's.", "check_against_measurements": "This method missed its check: for six elements, differences between mean shifts were 0.32 V off, where 0.25 was allowed and predicting no change gives 0.44. That supports a large change's direction, and not its size. The other quantities are unchecked. No measured shift was compared for Ga. No measured shift was compared for In.", "limits": "There is no silicon channel, gate metal or fixed charge, and the layer was put at the interface by hand. The potentials have no explicit long-range electrostatics. PET-MAD's energies favour large dipoles more than r²SCAN's do, so it probably exaggerates differences between layers. The slab's free faces can set its gap. The melt's height is fixed by an assumed volume for each oxide, which the added thickness mostly repeats.", "note": "This is one small glass. Its step scatters from glass to glass by 0.6 to 1.2 V, depending on the layer, so only the mean of many is a prediction. A state's shares are as the DFT code divides it among the atoms, and another division would give other shares.", "zero_of_the_shifts": "The blank only adds HfO₂ to HfO₂, which should shift nothing, yet its vacuum step lies 0.26 ± 0.05 V from that of the stack with no layer, for an unknown cause. So the zero of these shifts is unsure by about that much, and those from the blank were mostly more negative than the measured ones. This layer's mean shift is negative from the blank and positive from the stack with no layer, so the calculation doesn't show which way it moves a threshold.", "threshold_shift_of_all_cells_V": {"mean": -0.091, "standard_error": 0.069, "cells": 128, "mean_from_the_stack_with_no_layer": 0.173}, "r2SCAN": {"vacuum_step_hafnia_less_silica_eV": -0.876, "slab_gap_eV": 3.298, "highest_filled_state_shares": {"O": 0.95, "Si": 0.0, "Hf": 0.04, "Ga": 0.0, "In": 0.0}, "lowest_empty_state_shares": {"O": 0.57, "Si": 0.04, "Hf": 0.04, "Ga": 0.05, "In": 0.31}, "threshold_shift_V": -0.674, "largest_force_left_eV_per_angstrom": 0.084, "dopants": {"Ga": {"effective_coordination_number": 3.92, "oxygen_bond_angstrom": 1.848, "share_of_its_oxygens_on_Si": 0.4, "share_of_its_oxygens_on_Hf": 0.6}, "In": {"effective_coordination_number": 4.36, "oxygen_bond_angstrom": 2.101, "share_of_its_oxygens_on_Si": 0.5, "share_of_its_oxygens_on_Hf": 0.5}}, "Si_O_Si_bridges": 41, "oxygens_on_one_Si": 14, "O_O_bonds": 0}, "structure_from_the_learned_potentials": {"cell_angstrom": [10.5, 10.5, 29.0], "elements": "O O Si O O O O O O O Si O O O Si Si O O Si Si O O Si Si O O Si O Si Si O Si Si Si Si Si O Si Si O Si O Si O O O O O Si O O O O O O Si O O O O O O O Si O O Si O O O O O Hf O O Hf O O O O O Hf Hf Hf O Hf O O O O Hf O O O Hf O O Hf Hf O O O O O O O Hf O O O Hf Hf Hf O O O O O O O O Hf O O O Hf Hf Hf O Hf O Hf O O Hf O O O O Hf Hf Hf O O Ga O O O Ga O In In Ga O O O O O O Ga In In O O", "tags": "01011101001011010000100101111100011100000000010100001111011111011111100021121221221111222221221111221121121221112112212122112112122221121122122111111111111111111111", "positions_angstrom": [[8.918, 8.432, 8.446], [3.251, 0.548, 12.042], [9.775, 1.052, 7.212], [8.071, 10.279, 10.115], [9.507, 8.458, 11.262], [5.737, 0.277, 11.143], [4.837, 8.443, 8.044], [8.193, 6.199, 16.286], [6.283, 1.078, 8.66], [0.777, 1.049, 6.625], [9.205, 8.33, 12.892], [5.702, 6.305, 5.616], [0.662, 0.461, 11.182], [4.821, 6.345, 10.005], [7.134, 6.383, 6.488], [1.732, 10.453, 12.262], [3.78, 4.45, 5.361], [2.109, 9.531, 5.5], [1.842, 8.138, 6.342], [5.511, 2.351, 8.014], [8.424, 6.892, 13.052], [2.535, 3.349, 7.314], [4.111, 5.93, 6.011], [8.546, 3.427, 10.492], [6.579, 3.515, 7.791], [1.872, 8.854, 12.063], [0.308, 1.564, 10.068], [6.449, 3.948, 14.204], [3.002, 7.794, 12.484], [8.446, 8.704, 10.003], [4.159, 5.885, 7.635], [8.142, 3.76, 7.514], [2.794, 3.078, 8.884], [2.295, 0.988, 14.952], [3.775, 5.391, 10.869], [6.798, 2.64, 15.232], [8.94, 2.442, 6.913], [2.239, 0.499, 6.198], [9.228, 8.556, 6.855], [8.087, 7.658, 6.086], [5.133, 6.892, 8.478], [8.111, 5.044, 6.488], [3.501, 2.99, 6.05], [4.367, 2.756, 9.083], [4.866, 2.257, 6.54], [10.001, 2.752, 10.808], [2.849, 6.98, 5.693], [5.856, 6.451, 13.821], [3.508, 9.333, 8.373], [3.264, 0.193, 7.479], [6.653, 6.576, 8.03], [2.259, 8.384, 7.91], [10.286, 8.57, 14.02], [2.798, 6.493, 11.561], [3.691, 0.198, 15.149], [4.304, 10.108, 11.277], [0.204, 7.961, 6.398], [2.849, 4.404, 9.956], [7.414, 2.273, 10.63], [4.051, 4.818, 14.887], [7.089, 7.892, 10.355], [1.358, 0.36, 13.761], [8.663, 4.085, 9.024], [6.893, 0.841, 10.143], [3.57, 9.758, 9.893], [8.161, 4.594, 11.493], [5.162, 4.931, 13.739], [1.72, 2.068, 9.464], [1.379, 0.61, 16.249], [9.102, 10.183, 6.603], [2.8, 1.732, 5.267], [9.939, 0.973, 8.832], [10.301, 8.005, 23.306], [5.096, 10.359, 20.178], [6.758, 0.104, 17.991], [6.8, 2.757, 23.308], [1.24, 5.159, 19.87], [1.553, 4.05, 23.68], [3.3, 1.282, 21.919], [4.889, 7.956, 19.604], [10.299, 9.256, 21.722], [3.301, 2.756, 23.306], [5.023, 0.26, 16.617], [10.352, 8.875, 19.63], [1.752, 7.878, 16.605], [8.405, 6.438, 18.492], [8.551, 1.611, 23.733], [3.3, 6.533, 21.921], [6.802, 6.532, 21.92], [8.549, 9.3, 23.68], [8.551, 5.42, 22.208], [8.589, 10.42, 19.907], [10.302, 6.534, 21.916], [1.55, 1.609, 23.73], [1.602, 1.212, 18.267], [6.706, 5.093, 18.229], [10.455, 10.175, 18.121], [10.235, 3.667, 19.558], [3.301, 8.006, 23.307], [5.05, 1.61, 23.732], [3.482, 10.485, 17.992], [8.922, 10.33, 16.12], [10.3, 1.283, 21.92], [1.763, 7.92, 19.422], [8.281, 2.567, 19.33], [5.051, 6.86, 23.732], [5.11, 6.369, 18.462], [6.8, 9.255, 21.724], [10.3, 4.007, 21.726], [2.433, 2.554, 14.708], [6.751, 9.223, 19.552], [8.724, 0.913, 18.057], [6.802, 8.005, 23.307], [2.776, 2.885, 17.59], [7.917, 3.039, 16.366], [5.046, 4.05, 23.681], [8.547, 4.052, 23.682], [3.287, 5.524, 18.378], [6.801, 1.283, 21.92], [9.956, 4.29, 14.729], [8.553, 6.859, 23.733], [5.05, 0.169, 22.207], [8.464, 7.92, 19.911], [10.0, 4.922, 17.862], [3.3, 4.006, 21.722], [3.268, 3.797, 19.51], [6.637, 3.68, 19.67], [1.549, 0.17, 22.205], [5.047, 5.161, 20.166], [5.05, 5.42, 22.208], [5.05, 9.3, 23.681], [8.549, 0.171, 22.207], [6.8, 4.005, 21.724], [1.589, 2.617, 19.832], [3.353, 9.294, 19.654], [1.549, 9.3, 23.678], [5.528, 2.087, 16.087], [8.603, 5.1, 20.082], [3.301, 9.254, 21.723], [10.301, 2.756, 23.308], [1.316, 6.318, 18.062], [1.55, 5.42, 22.208], [1.549, 6.86, 23.732], [4.956, 2.73, 19.369], [2.798, 3.799, 15.935], [6.81, 7.719, 18.005], [7.332, 1.497, 14.236], [10.111, 7.484, 18.097], [7.706, 10.305, 14.739], [6.205, 9.423, 15.505], [6.535, 7.358, 15.78], [0.282, 9.263, 15.966], [2.982, 6.795, 15.639], [10.347, 2.227, 18.026], [4.474, 8.625, 12.06], [4.652, 4.771, 12.164], [1.608, 10.449, 20.043], [1.883, 5.374, 16.24], [7.839, 9.268, 13.187], [9.068, 4.499, 16.267], [6.499, 7.653, 12.247], [8.768, 4.89, 13.322], [3.114, 7.488, 14.007], [4.613, 7.007, 16.557]]}, "structure_after_r2SCAN": {"cell_angstrom": [10.5, 10.5, 29.0], "elements": "O O Si O O O O O O O Si O O O Si Si O O Si Si O O Si Si O O Si O Si Si O Si Si Si Si Si O Si Si O Si O Si O O O O O Si O O O O O O Si O O O O O O O Si O O Si O O O O O Hf O O Hf O O O O O Hf Hf Hf O Hf O O O O Hf O O O Hf O O Hf Hf O O O O O O O Hf O O O Hf Hf Hf O O O O O O O O Hf O O O Hf Hf Hf O Hf O Hf O O Hf O O O O Hf Hf Hf O O Ga O O O Ga O In In Ga O O O O O O Ga In In O O", "tags": "01011101001011010000100101111100011100000000010100001111011111011111100021121221221111222221221111221121121221112112212122112112122221121122122111111111111111111111", "positions_angstrom": [[8.918, 8.432, 8.446], [3.084, 0.545, 12.034], [9.775, 1.052, 7.212], [8.005, 10.288, 10.11], [9.32, 8.411, 11.255], [5.627, 0.337, 11.146], [4.837, 8.443, 8.044], [7.707, 6.16, 16.093], [6.283, 1.078, 8.66], [0.777, 1.049, 6.625], [8.905, 8.323, 12.853], [5.702, 6.305, 5.616], [0.545, 0.419, 11.053], [4.802, 6.342, 10.011], [7.134, 6.383, 6.488], [1.557, 10.437, 12.175], [3.78, 4.45, 5.361], [2.109, 9.531, 5.5], [1.842, 8.138, 6.342], [5.511, 2.351, 8.014], [8.114, 6.886, 12.987], [2.535, 3.349, 7.314], [4.111, 5.93, 6.011], [8.517, 3.435, 10.491], [6.579, 3.515, 7.791], [1.688, 8.851, 11.943], [0.282, 1.609, 10.039], [6.128, 3.989, 14.163], [2.826, 7.819, 12.372], [8.336, 8.708, 9.962], [4.159, 5.885, 7.635], [8.142, 3.76, 7.514], [2.794, 3.078, 8.884], [1.819, 1.077, 14.8], [3.663, 5.407, 10.795], [6.344, 2.621, 15.121], [8.94, 2.442, 6.913], [2.239, 0.499, 6.198], [9.228, 8.556, 6.855], [8.087, 7.658, 6.086], [5.133, 6.892, 8.478], [8.111, 5.044, 6.488], [3.501, 2.99, 6.05], [4.367, 2.756, 9.083], [4.866, 2.257, 6.54], [9.986, 2.79, 10.797], [2.849, 6.98, 5.693], [5.508, 6.455, 13.676], [3.508, 9.333, 8.373], [3.264, 0.193, 7.479], [6.653, 6.576, 8.03], [2.259, 8.384, 7.91], [9.976, 8.545, 13.988], [2.686, 6.541, 11.409], [3.207, 0.281, 14.997], [4.194, 10.156, 11.288], [0.204, 7.961, 6.398], [2.775, 4.439, 9.854], [7.395, 2.272, 10.646], [3.688, 4.8, 14.769], [6.926, 7.952, 10.224], [0.984, 0.375, 13.59], [8.663, 4.085, 9.024], [6.833, 0.852, 10.168], [3.522, 9.785, 9.879], [8.083, 4.621, 11.442], [4.832, 4.931, 13.673], [1.724, 2.076, 9.477], [0.87, 0.719, 16.073], [9.102, 10.183, 6.603], [2.8, 1.732, 5.267], [9.939, 0.973, 8.832], [9.748, 8.071, 23.094], [4.555, 10.422, 19.963], [6.234, 0.17, 17.793], [6.248, 2.823, 23.097], [0.725, 5.233, 19.685], [1.001, 4.116, 23.468], [2.748, 1.348, 21.707], [4.361, 8.038, 19.357], [9.746, 9.323, 21.511], [2.748, 2.822, 23.094], [4.529, 0.298, 16.451], [9.81, 8.956, 19.429], [1.324, 7.986, 16.494], [7.901, 6.504, 18.291], [7.998, 1.678, 23.521], [2.748, 6.599, 21.709], [6.249, 6.598, 21.708], [7.996, 9.366, 23.469], [7.998, 5.486, 21.996], [8.056, 10.494, 19.694], [9.749, 6.6, 21.705], [0.997, 1.676, 23.519], [1.088, 1.304, 18.087], [6.187, 5.149, 18.02], [9.937, 10.272, 17.93], [9.707, 3.725, 19.392], [2.748, 8.072, 23.096], [4.498, 1.676, 23.52], [2.958, 10.555, 17.796], [8.421, 10.384, 15.949], [9.747, 1.349, 21.708], [1.205, 7.989, 19.246], [7.755, 2.646, 19.159], [4.499, 6.926, 23.521], [4.6, 6.428, 18.256], [6.247, 9.322, 21.512], [9.747, 4.073, 21.514], [1.942, 2.637, 14.52], [6.219, 9.299, 19.346], [8.189, 1.02, 17.84], [6.249, 8.071, 23.096], [2.24, 2.991, 17.399], [7.459, 2.918, 16.305], [4.494, 4.117, 23.469], [7.994, 4.118, 23.471], [2.762, 5.619, 18.175], [6.248, 1.349, 21.709], [9.541, 4.132, 14.732], [8.0, 6.926, 23.521], [4.498, 0.236, 21.996], [7.941, 7.985, 19.705], [9.507, 4.993, 17.718], [2.748, 4.072, 21.511], [2.74, 3.887, 19.31], [6.1, 3.747, 19.468], [0.997, 0.236, 21.993], [4.508, 5.228, 19.952], [4.498, 5.486, 21.996], [4.497, 9.366, 23.469], [7.996, 0.237, 21.996], [6.248, 4.071, 21.513], [1.069, 2.695, 19.649], [2.813, 9.359, 19.448], [0.996, 9.367, 23.467], [5.032, 2.132, 15.933], [8.063, 5.177, 19.882], [2.748, 9.321, 21.511], [9.748, 2.822, 23.097], [0.801, 6.392, 17.879], [0.997, 5.486, 21.996], [0.997, 6.926, 23.521], [4.419, 2.803, 19.174], [2.318, 3.89, 15.739], [6.316, 7.782, 17.791], [6.832, 1.507, 14.077], [9.589, 7.58, 17.856], [7.225, 10.318, 14.567], [5.711, 9.461, 15.314], [6.07, 7.405, 15.6], [-0.193, 9.341, 15.891], [2.499, 6.906, 15.522], [9.824, 2.312, 17.848], [4.311, 8.656, 12.041], [4.423, 4.706, 12.084], [1.074, 10.523, 19.837], [1.394, 5.472, 16.02], [7.522, 9.25, 13.07], [8.565, 4.436, 16.2], [6.255, 7.564, 12.068], [8.45, 4.909, 13.337], [2.817, 7.476, 13.884], [4.144, 7.075, 16.373]]}, "run_times": ["melt and quench of 2 cells with the learned potential PET-MAD, 64 runs (164 atoms): 2,065 to 4,685 s each on 4 vCPUs (AMD EPYC, Intel Xeon).", "r²SCAN relaxation, 128 runs (164 atoms): 97 to 764 s each on 16 vCPUs (AMD EPYC, Intel Xeon).", "HSE06 single point, 4 runs (164 atoms): 404 to 773 s each on 16 vCPUs (AMD EPYC, Intel Xeon)."]}